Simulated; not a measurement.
{"material": "amorphous Hf₀.₇Ga₀.₃O₁.₈₅ on Si₃Ge", "family": "amorphous insulators on silicon, germanium and other cubic channels", "design": {"channel": "Si3Ge", "host": "Hf", "guest": "Ga", "share": 0.3, "nitrogen": 0}, "what": "one periodic stack of amorphous Hf₀.₇Ga₀.₃O₁.₈₅ and Si₃Ge(001), with two interfaces", "formula": "Ga12Hf28Ge24O90Si64", "method": "A stack is periodic, with two abrupt interfaces on Si₃Ge(001), and has no native oxide, interlayer, hydrogen or fixed charge. The insulator has just enough extra anions to take the electrons of the faces' cut bonds. The channel is an unstrained, ordered cell of eight atoms, and not a random alloy. The insulator was melted and quenched between the faces by the learned potential PET-MAD, with every mass set to 25 u, under restraints that keep the channel whole, its back bonds free of anions, the anions apart and the film unpolarised. Then r²SCAN relaxed it for up to about eight steps at one k-point, with the channel's inner planes held, and lined up the two sides by the potentials at their atoms. The insulator's edges are medians over 6 cells of the glass alone, which PET-MAD quenched and r²SCAN relaxed. They are from PBE0 with 1/ε∞ of exact exchange, in one snapshot of PET-MAD's zero-point and 300 K vibrations. The channel's edges are HSE06's at r²SCAN's lattice, with the valence edge raised as spin–orbit coupling raises r²SCAN's. The code is our DFT code, but for the channel's lattice and spin–orbit shift and the glass's ε∞, which are VASP's.", "check_against_measurements": {"summary": "This method failed its check, against internal photoemission from one group on 12 channels and photoemission from seven groups on silicon. Between channels, a change in the insulator's conduction edge over the channel's valence edge was 0.68 eV off (root mean square), where 0.5 was allowed and predicting no change gives 0.70. A change of insulator was 0.69 eV off for electrons, against 0.64, and 0.87 for holes, against 0.92. Without silica, both were about twice as far off as predicting no change. Against internal photoemission, the conduction edges of insulators other than silica lay 0.5 eV too low on silicon, on average, and 0.5 eV too high on germanium. Barriers for holes were 0.7 eV too high on average, and Al₂O₃'s and HfO₂'s on silicon 0.9 to 2.3 eV too high. Nine of the alloy channels weren't compared, SiGe among them. The channel's gap, which the barrier for electrons subtracts, is unchecked, as are the density, the permittivity and the bonds.", "properties": {}}, "caveats": ["The potential feels no long-range field, and it sets where the ions near the interface end up, and so the interface's dipole. Melting eight pairs again in r²SCAN moved their mean barriers by up to 0.7 eV, and the standard errors leave that out.", "A stack has a gap if r²SCAN gives it over 0.3 eV at its one k-point. The others are averaged in, and the mean is unsound if they are the majority.", "By our own rule, a cell is partly crystallised if its cations' strongest Bragg peak is over half a perfect crystal's. Glassy ones have 0.15 to 0.4 of it, and some lie between.", "The hybrid's gaps of these glasses can miss those of real films by about 2 eV either way. Silica's is 9.9 eV against a measured 8.9 (Afanas'ev and Stesmans, 2000)."], "against_photoemission": "This very pair wasn't compared. In the check's HfO₂ on Si, the insulator's conduction edge over the channel's valence edge is 0.65 eV below the median of 3 series of measurements (whose values span 0.1 eV), and the barrier for holes is 1.12 eV above the median of 6 series of measurements (whose values span 0.6 eV). In the check's Hf₀.₇Si₀.₃O₂ on Si, the insulator's conduction edge over the channel's valence edge is 0.37 eV below the median of 2 series of measurements (whose values span 0.5 eV), and the barrier for holes is 1.20 eV above the median of 2 series of measurements (whose values span 0.6 eV). In the check's Hf₀.₉Si₀.₁O₂ on Si, the insulator's conduction edge over the channel's valence edge is 0.25 eV below one group's measured value, and the barrier for holes is 0.63 eV above one group's measured value. This design may miss by another amount.", "this_stack": {"electron_barrier_ev": 1.437, "hole_barrier_ev": 3.616, "r2scan_gap_at_one_k_point_ev": 1.088}, "mean_of_all_stacks": {"electron_barrier_ev": 1.527, "hole_barrier_ev": 3.525, "percent_with_a_gap": 70.0}, "partly_crystallised": false, "strongest_bragg_peak_of_the_cations": 0.251, "mean_atom_of_the_channel_faces": {"bonds_to_insulator_anions": 2.0, "bonds_to_insulator_cations": 0.0, "bonds_along_the_face": 0.0, "share_with_under_four_bonds": 0.0}, "largest_force_left_ev_angstrom": 0.103, "quench_ps": 13.8, "structure_from_learned_potential": {"lattice_angstrom": [[10.99, 0.0, 0.0], [0.0, 10.99, 0.0], [0.0, 0.0, 30.648]], "sites_fractional": [["Si", 0.9684, 0.9821, 0.4455], ["Si", 0.2762, 0.2641, 0.4542], ["Si", 0.9519, 0.4625, 0.4551], ["Si", 0.2438, 0.7817, 0.4559], ["Si", 0.5523, 0.0488, 0.4585], ["Si", 0.7485, 0.2574, 0.4419], ["Si", 0.4701, 0.4822, 0.4507], ["Si", 0.7663, 0.7783, 0.4494], ["Ge", 0.1184, 0.3701, 0.4117], ["Si", 0.3879, 0.1274, 0.4098], ["Ge", 0.1149, 0.8733, 0.4032], ["Si", 0.3727, 0.6429, 0.4105], ["Ge", 0.6125, 0.3811, 0.4028], ["Si", 0.8751, 0.1298, 0.401], ["Ge", 0.6234, 0.8877, 0.4071], ["Si", 0.8712, 0.623, 0.4083], ["Si", 0.0044, 0.2519, 0.3592], ["Ge", 0.2543, 0.0029, 0.3618], ["Si", 0.9956, 0.7423, 0.3593], ["Ge", 0.2478, 0.5066, 0.3636], ["Si", 0.4965, 0.2477, 0.3587], ["Ge", 0.75, 0.0018, 0.3575], ["Si", 0.5, 0.7538, 0.3616], ["Ge", 0.7485, 0.5039, 0.3594], ["Si", 0.1236, 0.1264, 0.3138], ["Si", 0.3764, 0.3736, 0.3138], ["Si", 0.1236, 0.6264, 0.3138], ["Si", 0.3764, 0.8736, 0.3138], ["Si", 0.6236, 0.1264, 0.3138], ["Si", 0.8764, 0.3736, 0.3138], ["Si", 0.6236, 0.6264, 0.3138], ["Si", 0.8764, 0.8736, 0.3138], ["Si", 0.9986, 0.0014, 0.2699], ["Si", 0.2514, 0.2486, 0.2699], ["Si", 0.9986, 0.5014, 0.2699], ["Si", 0.2514, 0.7486, 0.2699], ["Si", 0.4986, 0.0014, 0.2699], ["Si", 0.7514, 0.2486, 0.2699], ["Si", 0.4986, 0.5014, 0.2699], ["Si", 0.7514, 0.7486, 0.2699], ["Ge", 0.1236, 0.3736, 0.2251], ["Si", 0.3764, 0.1264, 0.2251], ["Ge", 0.1236, 0.8736, 0.2251], ["Si", 0.3764, 0.6264, 0.2251], ["Ge", 0.6236, 0.3736, 0.2251], ["Si", 0.8764, 0.1264, 0.2251], ["Ge", 0.6236, 0.8736, 0.2251], ["Si", 0.8764, 0.6264, 0.2251], ["Si", 0.9986, 0.2486, 0.1793], ["Ge", 0.2514, 0.0014, 0.1793], ["Si", 0.9986, 0.7486, 0.1793], ["Ge", 0.2514, 0.5014, 0.1793], ["Si", 0.4986, 0.2486, 0.1793], ["Ge", 0.7514, 0.0014, 0.1793], ["Si", 0.4986, 0.7486, 0.1793], ["Ge", 0.7514, 0.5014, 0.1793], ["Si", 0.1236, 0.1264, 0.1345], ["Si", 0.3764, 0.3736, 0.1345], ["Si", 0.1236, 0.6264, 0.1345], ["Si", 0.3764, 0.8736, 0.1345], ["Si", 0.6236, 0.1264, 0.1345], ["Si", 0.8764, 0.3736, 0.1345], ["Si", 0.6236, 0.6264, 0.1345], ["Si", 0.8764, 0.8736, 0.1345], ["Si", 0.997, 0.0022, 0.0894], ["Si", 0.2533, 0.2469, 0.089], ["Si", 0.0061, 0.4885, 0.0916], ["Si", 0.2511, 0.7526, 0.0908], ["Si", 0.5018, 0.9947, 0.0898], ["Si", 0.7488, 0.2519, 0.0881], ["Si", 0.4976, 0.498, 0.0906], ["Si", 0.7504, 0.7516, 0.0921], ["Ge", 0.1234, 0.3623, 0.041], ["Si", 0.3742, 0.1142, 0.046], ["Ge", 0.1148, 0.8655, 0.0456], ["Si", 0.3802, 0.6307, 0.0476], ["Ge", 0.6009, 0.3594, 0.0426], ["Si", 0.8836, 0.1348, 0.0428], ["Ge", 0.6272, 0.8679, 0.0427], ["Si", 0.8739, 0.6162, 0.055], ["Si", 0.0284, 0.218, 0.9907], ["Ge", 0.2351, 0.9993, 0.9998], ["Si", 0.0064, 0.7104, 0.0076], ["Ge", 0.2353, 0.5234, 0.0036], ["Si", 0.5021, 0.2027, 0.9941], ["Ge", 0.7421, 0.0197, 0.9995], ["Si", 0.5258, 0.7172, 0.9994], ["Ge", 0.7338, 0.5078, 0.0102], ["O", 0.2512, 0.0312, 0.7481], ["O", 0.375, 0.2166, 0.5888], ["O", 0.7457, 0.1919, 0.8114], ["O", 0.0088, 0.1902, 0.6667], ["O", 0.6687, 0.7656, 0.6162], ["O", 0.4705, 0.7509, 0.5584], ["Ga", 0.0083, 0.4798, 0.6396], ["O", 0.2445, 0.6791, 0.597], ["O", 0.8089, 0.799, 0.7609], ["O", 0.6339, 0.622, 0.9799], ["Hf", 0.7626, 0.8231, 0.8237], ["O", 0.8985, 0.2769, 0.7355], ["O", 0.845, 0.4665, 0.6428], ["O", 0.5334, 0.528, 0.4956], ["O", 0.3219, 0.1072, 0.8441], ["O", 0.0815, 0.5732, 0.78], ["O", 0.2718, 0.8995, 0.4878], ["O", 0.7119, 0.7727, 0.8931], ["O", 0.1114, 0.1362, 0.5727], ["Ga", 0.0413, 0.9679, 0.854], ["O", 0.7614, 0.9553, 0.68], ["O", 0.133, 0.5028, 0.8707], ["O", 0.2386, 0.2029, 0.5022], ["O", 0.1238, 0.3545, 0.6175], ["Hf", 0.8682, 0.8437, 0.9185], ["O", 0.6219, 0.1211, 0.9857], ["O", 0.7978, 0.9927, 0.9453], ["Ga", 0.61, 0.3835, 0.875], ["O", 0.4796, 0.7509, 0.9499], ["Hf", 0.967, 0.2142, 0.6029], ["O", 0.7824, 0.6835, 0.6889], ["Ga", 0.3406, 0.8144, 0.9186], ["O", 0.6478, 0.6849, 0.8089], ["O", 0.2445, 0.3079, 0.8977], ["Hf", 0.451, 0.7148, 0.8201], ["O", 0.9132, 0.4001, 0.8765], ["O", 0.5583, 0.608, 0.6754], ["O", 0.2559, 0.1836, 0.6605], ["O", 0.4178, 0.8128, 0.6527], ["O", 0.1275, 0.1124, 0.9818], ["Hf", 0.8871, 0.8371, 0.7013], ["O", 0.6369, 0.9539, 0.8267], ["O", 0.9094, 0.7578, 0.972], ["O", 0.3438, 0.5117, 0.6567], ["O", 0.2904, 0.4648, 0.7384], ["O", 0.8702, 0.8796, 0.462], ["Hf", 0.5992, 0.8914, 0.6531], ["O", 0.514, 0.9955, 0.5052], ["Ga", 0.2312, 0.6163, 0.7582], ["Hf", 0.3671, 0.0687, 0.6267], ["Ga", 0.5095, 0.1823, 0.7163], ["O", 0.7648, 0.5808, 0.5655], ["O", 0.0818, 0.4618, 0.6933], ["Ga", 0.6014, 0.6556, 0.9127], ["O", 0.7097, 0.2615, 0.9024], ["O", 0.6763, 0.2, 0.7193], ["Hf", 0.0424, 0.4015, 0.7571], ["O", 0.8562, 0.959, 0.8586], ["Hf", 0.7138, 0.5908, 0.633], ["O", 0.8368, 0.4382, 0.9751], ["Hf", 0.4218, 0.6495, 0.6221], ["Hf", 0.6516, 0.6766, 0.7382], ["Hf", 0.1547, 0.5984, 0.5439], ["Ga", 0.4588, 0.9925, 0.8368], ["Hf", 0.4651, 0.4874, 0.7135], ["O", 0.6977, 0.5177, 0.8985], ["O", 0.5318, 0.994, 0.6035], ["Ga", 0.8373, 0.3452, 0.9277], ["O", 0.9834, 0.2633, 0.9423], ["Hf", 0.2327, 0.2847, 0.5627], ["O", 0.3707, 0.377, 0.4646], ["Hf", 0.1574, 0.8256, 0.6223], ["Hf", 0.8208, 0.5235, 0.8432], ["Hf", 0.7415, 0.3291, 0.7667], ["Hf", 0.2713, 0.1799, 0.7863], ["Hf", 0.242, 0.362, 0.6777], ["O", 0.4482, 0.3695, 0.8743], ["O", 0.4371, 0.317, 0.6914], ["O", 0.9116, 0.3333, 0.5622], ["O", 0.4237, 0.8831, 0.7871], ["O", 0.1042, 0.8537, 0.8177], ["O", 0.0296, 0.0355, 0.4894], ["O", 0.6429, 0.4694, 0.7362], ["O", 0.8145, 0.1491, 0.6273], ["O", 0.4393, 0.2022, 0.7703], ["O", 0.1669, 0.2548, 0.7312], ["O", 0.1858, 0.6832, 0.4895], ["Ga", 0.3928, 0.2126, 0.8917], ["O", 0.2251, 0.9591, 0.6619], ["O", 0.5555, 0.55, 0.5953], ["O", 0.5331, 0.1119, 0.8744], ["O", 0.2605, 0.7484, 0.7242], ["O", 0.3156, 0.4977, 0.9551], ["O", 0.0217, 0.7872, 0.6613], ["O", 0.2523, 0.4558, 0.5447], ["O", 0.4276, 0.2286, 0.9512], ["O", 0.239, 0.6932, 0.8996], ["O", 0.6753, 0.4212, 0.8219], ["O", 0.0515, 0.1284, 0.862], ["Hf", 0.0827, 0.3047, 0.8719], ["O", 0.2996, 0.9434, 0.9517], ["Hf", 0.3746, 0.8822, 0.7232], ["O", 0.9046, 0.6891, 0.8485], ["Hf", 0.1339, 0.088, 0.699], ["O", 0.4668, 0.0395, 0.6863], ["O", 0.307, 0.9617, 0.5763], ["O", 0.471, 0.6287, 0.7593], ["O", 0.7034, 0.7345, 0.4944], ["O", 0.0835, 0.8706, 0.567], ["Hf", 0.1099, 0.6951, 0.8497], ["Ga", 0.8966, 0.492, 0.5532], ["Ga", 0.4631, 0.9173, 0.5529], ["O", 0.2813, 0.6505, 0.8168], ["O", 0.1131, 0.6248, 0.988], ["O", 0.0172, 0.5738, 0.5885], ["O", 0.9943, 0.5188, 0.5039], ["O", 0.5653, 0.8279, 0.7175], ["O", 0.1345, 0.3118, 0.808], ["O", 0.0404, 0.8468, 0.8985], ["Hf", 0.6064, 0.64, 0.5368], ["O", 0.9692, 0.004, 0.7159], ["O", 0.6576, 0.157, 0.4676], ["Hf", 0.8386, 0.1347, 0.6906], ["O", 0.4263, 0.852, 0.8686], ["Hf", 0.1633, 0.9947, 0.5291], ["Hf", 0.3065, 0.5018, 0.8922], ["Hf", 0.7144, 0.1001, 0.8622], ["O", 0.8799, 0.4524, 0.7865], ["O", 0.4708, 0.6109, 0.8762], ["O", 0.8426, 0.3593, 0.4668]]}, "structure_after_r2scan": {"lattice_angstrom": [[10.99, 0.0, 0.0], [0.0, 10.99, 0.0], [0.0, 0.0, 30.648]], "sites_fractional": [["Si", 0.9688, 0.9828, 0.4427], ["Si", 0.2784, 0.2654, 0.4515], ["Si", 0.9527, 0.4642, 0.453], ["Si", 0.2445, 0.7829, 0.4528], ["Si", 0.5524, 0.05, 0.4547], ["Si", 0.7493, 0.2586, 0.4392], ["Si", 0.4708, 0.4849, 0.4486], ["Si", 0.7685, 0.7782, 0.447], ["Ge", 0.1182, 0.3702, 0.4113], ["Si", 0.3887, 0.128, 0.4084], ["Ge", 0.1144, 0.8738, 0.4012], ["Si", 0.3742, 0.6455, 0.4096], ["Ge", 0.6123, 0.3833, 0.4016], ["Si", 0.8759, 0.1312, 0.3996], ["Ge", 0.6242, 0.8873, 0.4062], ["Si", 0.872, 0.6229, 0.4073], ["Si", 0.0051, 0.2524, 0.3583], ["Ge", 0.2553, 0.0034, 0.3606], ["Si", 0.9951, 0.742, 0.3582], ["Ge", 0.2486, 0.5068, 0.3632], ["Si", 0.497, 0.2485, 0.3577], ["Ge", 0.7509, 0.0024, 0.3566], ["Si", 0.5012, 0.7541, 0.3605], ["Ge", 0.7499, 0.5044, 0.3583], ["Si", 0.1236, 0.1264, 0.3138], ["Si", 0.3764, 0.3736, 0.3138], ["Si", 0.1236, 0.6264, 0.3138], ["Si", 0.3764, 0.8736, 0.3138], ["Si", 0.6236, 0.1264, 0.3138], ["Si", 0.8764, 0.3736, 0.3138], ["Si", 0.6236, 0.6264, 0.3138], ["Si", 0.8764, 0.8736, 0.3138], ["Si", 0.9986, 0.0014, 0.2699], ["Si", 0.2514, 0.2486, 0.2699], ["Si", 0.9986, 0.5014, 0.2699], ["Si", 0.2514, 0.7486, 0.2699], ["Si", 0.4986, 0.0014, 0.2699], ["Si", 0.7514, 0.2486, 0.2699], ["Si", 0.4986, 0.5014, 0.2699], ["Si", 0.7514, 0.7486, 0.2699], ["Ge", 0.1236, 0.3736, 0.2251], ["Si", 0.3764, 0.1264, 0.2251], ["Ge", 0.1236, 0.8736, 0.2251], ["Si", 0.3764, 0.6264, 0.2251], ["Ge", 0.6236, 0.3736, 0.2251], ["Si", 0.8764, 0.1264, 0.2251], ["Ge", 0.6236, 0.8736, 0.2251], ["Si", 0.8764, 0.6264, 0.2251], ["Si", 0.9986, 0.2486, 0.1793], ["Ge", 0.2514, 0.0014, 0.1793], ["Si", 0.9986, 0.7486, 0.1793], ["Ge", 0.2514, 0.5014, 0.1793], ["Si", 0.4986, 0.2486, 0.1793], ["Ge", 0.7514, 0.0014, 0.1793], ["Si", 0.4986, 0.7486, 0.1793], ["Ge", 0.7514, 0.5014, 0.1793], ["Si", 0.1236, 0.1264, 0.1345], ["Si", 0.3764, 0.3736, 0.1345], ["Si", 0.1236, 0.6264, 0.1345], ["Si", 0.3764, 0.8736, 0.1345], ["Si", 0.6236, 0.1264, 0.1345], ["Si", 0.8764, 0.3736, 0.1345], ["Si", 0.6236, 0.6264, 0.1345], ["Si", 0.8764, 0.8736, 0.1345], ["Si", 0.9985, 0.0012, 0.089], ["Si", 0.2534, 0.2468, 0.0889], ["Si", 0.0059, 0.4888, 0.0913], ["Si", 0.2516, 0.7527, 0.0907], ["Si", 0.5024, 0.9948, 0.0895], ["Si", 0.7495, 0.2517, 0.088], ["Si", 0.4985, 0.4972, 0.0901], ["Si", 0.7508, 0.7517, 0.092], ["Ge", 0.1253, 0.3642, 0.0402], ["Si", 0.3767, 0.1163, 0.0455], ["Ge", 0.1173, 0.8659, 0.0444], ["Si", 0.3813, 0.6312, 0.0471], ["Ge", 0.6046, 0.3612, 0.0414], ["Si", 0.8846, 0.1345, 0.0423], ["Ge", 0.6296, 0.8692, 0.0417], ["Si", 0.8762, 0.6187, 0.0545], ["Si", 0.0317, 0.217, 0.9913], ["Ge", 0.2394, 0.0014, 0.9995], ["Si", 0.0094, 0.71, 0.0068], ["Ge", 0.2374, 0.5257, 0.0033], ["Si", 0.5053, 0.206, 0.9939], ["Ge", 0.7421, 0.0234, 0.9988], ["Si", 0.5279, 0.7178, 0.9992], ["Ge", 0.7389, 0.5093, 0.0099], ["O", 0.2612, 0.0387, 0.7454], ["O", 0.3787, 0.223, 0.5858], ["O", 0.7531, 0.1958, 0.8104], ["O", 0.0157, 0.1958, 0.6649], ["O", 0.6725, 0.7737, 0.6143], ["O", 0.4749, 0.7568, 0.5561], ["Ga", 0.0144, 0.4877, 0.638], ["O", 0.2496, 0.6868, 0.5936], ["O", 0.815, 0.8062, 0.7597], ["O", 0.6346, 0.6217, 0.9789], ["Hf", 0.7709, 0.8267, 0.8232], ["O", 0.9035, 0.2853, 0.7335], ["O", 0.8508, 0.4784, 0.6409], ["O", 0.5347, 0.5291, 0.4938], ["O", 0.3305, 0.1122, 0.8421], ["O", 0.0853, 0.5802, 0.7759], ["O", 0.273, 0.9019, 0.4842], ["O", 0.7196, 0.7744, 0.8924], ["O", 0.1136, 0.1443, 0.5698], ["Ga", 0.0483, 0.973, 0.8535], ["O", 0.7697, 0.9624, 0.6777], ["O", 0.1404, 0.509, 0.868], ["O", 0.2427, 0.2032, 0.4999], ["O", 0.1281, 0.3614, 0.6156], ["Hf", 0.8733, 0.8493, 0.9185], ["O", 0.6237, 0.1238, 0.9827], ["O", 0.8008, 0.9973, 0.9442], ["Ga", 0.6164, 0.3866, 0.8745], ["O", 0.4839, 0.7552, 0.9494], ["Hf", 0.9716, 0.2219, 0.6015], ["O", 0.7872, 0.6947, 0.6869], ["Ga", 0.3468, 0.8199, 0.9186], ["O", 0.6518, 0.6938, 0.8073], ["O", 0.2505, 0.3124, 0.8955], ["Hf", 0.4565, 0.721, 0.8199], ["O", 0.9207, 0.4044, 0.8768], ["O", 0.5643, 0.6159, 0.6738], ["O", 0.2629, 0.193, 0.6586], ["O", 0.4235, 0.8218, 0.6511], ["O", 0.1298, 0.1118, 0.9808], ["Hf", 0.8945, 0.8459, 0.7003], ["O", 0.6444, 0.9579, 0.8267], ["O", 0.9146, 0.7593, 0.9702], ["O", 0.3483, 0.5216, 0.6552], ["O", 0.2967, 0.4742, 0.7366], ["O", 0.8712, 0.8806, 0.4596], ["Hf", 0.6061, 0.9007, 0.6513], ["O", 0.5153, 0.9993, 0.5021], ["Ga", 0.2358, 0.6259, 0.7562], ["Hf", 0.3717, 0.0762, 0.6241], ["Ga", 0.5145, 0.1918, 0.7145], ["O", 0.767, 0.5872, 0.5637], ["O", 0.0871, 0.467, 0.6914], ["Ga", 0.607, 0.6591, 0.9131], ["O", 0.7182, 0.2652, 0.9008], ["O", 0.6816, 0.2081, 0.7181], ["Hf", 0.0482, 0.4075, 0.756], ["O", 0.864, 0.9646, 0.8573], ["Hf", 0.7171, 0.5999, 0.6313], ["O", 0.8412, 0.4486, 0.9722], ["Hf", 0.4259, 0.6587, 0.6208], ["Hf", 0.6587, 0.6857, 0.7371], ["Hf", 0.1578, 0.6031, 0.5416], ["Ga", 0.4671, 0.9975, 0.8368], ["Hf", 0.472, 0.4974, 0.7126], ["O", 0.7019, 0.522, 0.897], ["O", 0.5365, 0.9998, 0.6011], ["Ga", 0.8455, 0.3461, 0.9278], ["O", 0.9884, 0.2624, 0.9423], ["Hf", 0.2358, 0.2896, 0.5603], ["O", 0.3726, 0.3782, 0.462], ["Hf", 0.161, 0.8346, 0.6183], ["Hf", 0.8269, 0.5267, 0.8438], ["Hf", 0.7476, 0.3349, 0.7664], ["Hf", 0.2772, 0.1861, 0.785], ["Hf", 0.2491, 0.3706, 0.6766], ["O", 0.4545, 0.3739, 0.8729], ["O", 0.4452, 0.3273, 0.689], ["O", 0.9162, 0.3414, 0.5613], ["O", 0.4328, 0.89, 0.7862], ["O", 0.1096, 0.8593, 0.8161], ["O", 0.0332, 0.037, 0.486], ["O", 0.6496, 0.4785, 0.7354], ["O", 0.8182, 0.1611, 0.6269], ["O", 0.4435, 0.2138, 0.7682], ["O", 0.1738, 0.2614, 0.7297], ["O", 0.1869, 0.6844, 0.4866], ["Ga", 0.3992, 0.2174, 0.8913], ["O", 0.2261, 0.971, 0.6567], ["O", 0.5577, 0.5573, 0.594], ["O", 0.5407, 0.1193, 0.8728], ["O", 0.2658, 0.7587, 0.7222], ["O", 0.3172, 0.5015, 0.954], ["O", 0.0237, 0.8001, 0.6571], ["O", 0.2525, 0.4593, 0.5408], ["O", 0.4319, 0.2341, 0.9503], ["O", 0.247, 0.6989, 0.898], ["O", 0.6808, 0.4261, 0.8211], ["O", 0.0598, 0.1345, 0.8584], ["Hf", 0.0888, 0.3105, 0.8706], ["O", 0.3015, 0.9502, 0.9498], ["Hf", 0.3835, 0.8892, 0.7229], ["O", 0.9109, 0.6915, 0.8461], ["Hf", 0.1415, 0.0954, 0.6971], ["O", 0.472, 0.0485, 0.6842], ["O", 0.3127, 0.9698, 0.5729], ["O", 0.4763, 0.6413, 0.757], ["O", 0.7034, 0.7354, 0.4918], ["O", 0.0886, 0.8814, 0.5635], ["Hf", 0.1163, 0.7028, 0.8498], ["Ga", 0.8999, 0.4998, 0.5519], ["Ga", 0.4685, 0.9231, 0.5506], ["O", 0.2862, 0.6604, 0.8142], ["O", 0.1146, 0.6243, 0.9858], ["O", 0.0215, 0.5812, 0.5865], ["O", 0.9948, 0.5224, 0.5016], ["O", 0.5729, 0.8372, 0.7155], ["O", 0.1405, 0.3184, 0.8065], ["O", 0.0458, 0.85, 0.897], ["Hf", 0.6078, 0.6422, 0.5346], ["O", 0.9762, 0.0125, 0.7148], ["O", 0.6585, 0.157, 0.4639], ["Hf", 0.8454, 0.1425, 0.6897], ["O", 0.4308, 0.8573, 0.8679], ["Hf", 0.1696, 0.0045, 0.5248], ["Hf", 0.3128, 0.5062, 0.8918], ["Hf", 0.7225, 0.1045, 0.8618], ["O", 0.8874, 0.4544, 0.7872], ["O", 0.4766, 0.6156, 0.8752], ["O", 0.8436, 0.3608, 0.4641]]}, "definitions": "The barrier for holes is the channel's valence edge less the insulator's, and that for electrons is the insulator's conduction edge less the channel's. By our own rule, the glass's valence edge passes over one filled level for every 20 anions, which in oxides usually puts it 0.2 to 0.7 eV under the highest, and with nitrogen can put it further. Its conduction edge passes over up to as many empty levels that are spread over fewer than ten atoms.", "run_times": ["r²SCAN and HSE06 on the channel's crystal in our DFT code (8 atoms): 120 s on 16 vCPUs (Intel Xeon).", "melt, quench and vibrations of the glass with PET-MAD, 6 runs (114 atoms): 1,248 to 3,515 s each on 4 vCPUs (AMD EPYC, Intel Xeon).", "r²SCAN relaxation of the glass in our DFT code, 6 runs (114 atoms): 141 to 385 s each on 16 vCPUs (AMD EPYC).", "levels of the glass in our DFT code, once with HSE06 and twice with dielectric-dependent PBE0, 6 runs (114 atoms): 635 to 1,113 s each on 16 vCPUs (AMD EPYC, Intel Xeon).", "melt and quench of the insulator on the channel with PET-MAD, 10 runs (218 atoms): 560 to 1,276 s each on 16 vCPUs (AMD EPYC, Intel Xeon).", "r²SCAN relaxation of the stack in our DFT code, 10 runs (218 atoms): 152 to 430 s each on 16 vCPUs (AMD EPYC, Intel Xeon)."]}